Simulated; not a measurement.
{"formula": "LaFe3(BO3)4", "space_group": "R32", "property": "infrared spectrum", "method": {"name": "r²SCAN+U (U = 2.5 eV on Fe), from the harmonic vibrations at Γ and the Born charges, with those charges from Berry phases, and with the electronic permittivity in HSE06", "program": "dft", "known_error": "In our tests of r²SCAN on 200 measured infrared and Raman lines of 41 crystals, half of the frequencies were within 1.6% and nine in ten within 7%, soft ones worst, but no intensity was compared with a measurement; none of those tests was on a magnet."}, "notes": ["In our tests HSE06's electronic permittivity was 5% below the measured one in MnO, and 7 to 25% below PBEsol+U's in four oxides.", "By symmetry, the optical modes are 7A1, seen in Raman spectra alone; 12A2, seen in infrared spectra alone; and 19E, seen in both Raman and infrared spectra.", "Only a few kinds of bond are examined in naming a mode's motion, so it may also stretch others.", "The lines are at their harmonic, transverse frequencies. Stability away from Γ wasn't calculated. Intensities are areas, averaged over directions and for a mole of the formula as it's written. A relative one has the largest as 100, and is null where symmetry forbids the line. Brackets give the direction of the field that is absorbed. Only the main shares of the kinetic energy are given.", "The remaining notes are on the crystal's structure and ground state.", "In our tests on oxides, the gap in r²SCAN with a U missed measured ones by 0.5 eV on average, and was about as often too wide as too narrow.", "r²SCAN+U can choose the wrong magnetic order, or give one to a crystal that really has none."], "caution": "Some of these results are doubtful; see the notes after them.", "structure": {"cell": {"a": 9.643, "c": 7.686}, "sites": [["La", "3a", 0, 0, 0], ["Fe", "9d", 0.5507, 0, 0], ["B", "3b", 0, 0, 0.5], ["B", "9e", 0.4458, 0, 0.5], ["O", "9e", 0.5891, 0, 0.5], ["O", "9e", 0.8565, 0, 0.5], ["O", "18f", 0.026, 0.2163, 0.1879]], "relaxed_in": "r²SCAN+U (U = 2.5 eV on Fe)", "starting_structure": "a measured one from the Crystallography Open Database"}, "values": {"infrared_active_lines": 31, "strongest_line_cm-1": 1184, "its_intensity_km_per_mol": 6023, "total_intensity_km_per_mol": 22968, "highest_polar_longitudinal_frequency_cm-1": 1425, "lines": [{"frequency_cm-1": 23, "symmetry": "A2 (∥ c)", "relative_intensity": 1, "raman_active": false, "kinetic_energy": "La 45%, O 39%"}, {"frequency_cm-1": 83, "symmetry": "E (⊥ c)", "relative_intensity": 3, "raman_active": true, "kinetic_energy": "La 55%, O 26%, Fe 16%"}, {"frequency_cm-1": 153, "symmetry": "E (⊥ c)", "relative_intensity": 0, "raman_active": true, "kinetic_energy": "Fe 45%, O 45%"}, {"frequency_cm-1": 160, "symmetry": "A2 (∥ c)", "relative_intensity": 4, "raman_active": false, "kinetic_energy": "Fe 56%, O 40%"}, {"frequency_cm-1": 172, "symmetry": "A1", "relative_intensity": null, "raman_active": true, "kinetic_energy": "Fe 52%, O 38%"}, {"frequency_cm-1": 184, "symmetry": "E (⊥ c)", "relative_intensity": 1, "raman_active": true, "kinetic_energy": "O 68%, Fe 22%"}, {"frequency_cm-1": 185, "symmetry": "A2 (∥ c)", "relative_intensity": 1, "raman_active": false, "kinetic_energy": "O 80%, Fe 16%", "motion": "turns BO₃ groups"}, {"frequency_cm-1": 201, "symmetry": "A2 (∥ c)", "relative_intensity": 0, "raman_active": false, "kinetic_energy": "O 64%, Fe 19%"}, {"frequency_cm-1": 229, "symmetry": "E (⊥ c)", "relative_intensity": 0, "raman_active": true, "kinetic_energy": "O 53%, Fe 37%"}, {"frequency_cm-1": 251, "symmetry": "E (⊥ c)", "relative_intensity": 11, "raman_active": true, "kinetic_energy": "O 63%, Fe 32%"}, {"frequency_cm-1": 253, "symmetry": "A2 (∥ c)", "relative_intensity": 7, "raman_active": false, "kinetic_energy": "O 52%, Fe 37%"}, {"frequency_cm-1": 267, "symmetry": "E (⊥ c)", "relative_intensity": 4, "raman_active": true, "kinetic_energy": "O 57%, Fe 40%"}, {"frequency_cm-1": 285, "symmetry": "A1", "relative_intensity": null, "raman_active": true, "kinetic_energy": "O 66%, Fe 34%"}, {"frequency_cm-1": 291, "symmetry": "A2 (∥ c)", "relative_intensity": 8, "raman_active": false, "kinetic_energy": "O 74%", "motion": "shifts BO₃ groups"}, {"frequency_cm-1": 306, "symmetry": "E (⊥ c)", "relative_intensity": 22, "raman_active": true, "kinetic_energy": "O 78%"}, {"frequency_cm-1": 345, "symmetry": "E (⊥ c)", "relative_intensity": 2, "raman_active": true, "kinetic_energy": "O 84%", "motion": "turns BO₃ groups"}, {"frequency_cm-1": 351, "symmetry": "A2 (∥ c)", "relative_intensity": 7, "raman_active": false, "kinetic_energy": "O 81%", "motion": "turns BO₃ groups"}, {"frequency_cm-1": 370, "symmetry": "E (⊥ c)", "relative_intensity": 2, "raman_active": true, "kinetic_energy": "O 67%, Fe 17%", "motion": "stretches Fe–O"}, {"frequency_cm-1": 374, "symmetry": "E (⊥ c)", "relative_intensity": 40, "raman_active": true, "kinetic_energy": "O 77%, Fe 18%", "motion": "stretches Fe–O"}, {"frequency_cm-1": 379, "symmetry": "A2 (∥ c)", "relative_intensity": 4, "raman_active": false, "kinetic_energy": "O 72%", "motion": "shifts BO₃ groups"}, {"frequency_cm-1": 427, "symmetry": "E (⊥ c)", "relative_intensity": 1, "raman_active": true, "kinetic_energy": "O 78%, Fe 15%", "motion": "stretches Fe–O"}, {"frequency_cm-1": 464, "symmetry": "A1", "relative_intensity": null, "raman_active": true, "kinetic_energy": "O 78%", "motion": "stretches Fe–O"}, {"frequency_cm-1": 572, "symmetry": "E (⊥ c)", "relative_intensity": 0, "raman_active": true, "kinetic_energy": "O 89%", "motion": "bends BO₃ groups"}, {"frequency_cm-1": 615, "symmetry": "E (⊥ c)", "relative_intensity": 0, "raman_active": true, "kinetic_energy": "O 87%", "motion": "bends BO₃ groups"}, {"frequency_cm-1": 621, "symmetry": "A2 (∥ c)", "relative_intensity": 0, "raman_active": false, "kinetic_energy": "O 86%", "motion": "bends BO₃ groups"}, {"frequency_cm-1": 628, "symmetry": "A1", "relative_intensity": null, "raman_active": true, "kinetic_energy": "O 93%", "motion": "bends BO₃ groups"}, {"frequency_cm-1": 657, "symmetry": "E (⊥ c)", "relative_intensity": 2, "raman_active": true, "kinetic_energy": "O 80%, B 19%", "motion": "bends BO₃ groups"}, {"frequency_cm-1": 683, "symmetry": "A2 (∥ c)", "relative_intensity": 19, "raman_active": false, "kinetic_energy": "B 76%, O 24%", "motion": "bends BO₃ groups"}, {"frequency_cm-1": 731, "symmetry": "E (⊥ c)", "relative_intensity": 1, "raman_active": true, "kinetic_energy": "B 64%, O 36%", "motion": "bends BO₃ groups"}, {"frequency_cm-1": 742, "symmetry": "A2 (∥ c)", "relative_intensity": 4, "raman_active": false, "kinetic_energy": "B 73%, O 26%", "motion": "bends BO₃ groups"}, {"frequency_cm-1": 936, "symmetry": "A1", "relative_intensity": null, "raman_active": true, "kinetic_energy": "O 99%", "motion": "stretches B–O symmetrically"}, {"frequency_cm-1": 968, "symmetry": "E (⊥ c)", "relative_intensity": 0, "raman_active": true, "kinetic_energy": "O 99%", "motion": "stretches B–O symmetrically"}, {"frequency_cm-1": 989, "symmetry": "A1", "relative_intensity": null, "raman_active": true, "kinetic_energy": "O 100%", "motion": "stretches B–O symmetrically"}, {"frequency_cm-1": 1184, "symmetry": "E (⊥ c)", "relative_intensity": 100, "raman_active": true, "kinetic_energy": "B 75%, O 25%", "motion": "stretches B–O antisymmetrically"}, {"frequency_cm-1": 1216, "symmetry": "E (⊥ c)", "relative_intensity": 55, "raman_active": true, "kinetic_energy": "B 72%, O 28%", "motion": "stretches B–O antisymmetrically"}, {"frequency_cm-1": 1224, "symmetry": "A1", "relative_intensity": null, "raman_active": true, "kinetic_energy": "B 74%, O 26%", "motion": "stretches B–O antisymmetrically"}, {"frequency_cm-1": 1287, "symmetry": "A2 (∥ c)", "relative_intensity": 3, "raman_active": false, "kinetic_energy": "B 74%, O 26%", "motion": "stretches B–O antisymmetrically"}, {"frequency_cm-1": 1307, "symmetry": "E (⊥ c)", "relative_intensity": 76, "raman_active": true, "kinetic_energy": "B 73%, O 26%", "motion": "stretches B–O antisymmetrically"}]}, "ground_state": {"method": "r²SCAN+U", "program": "dft", "energy_above_hull_meV_per_atom": 15, "magnetic_order": "antiferromagnetic"}, "notes_on_the_results": {"notes": ["The Born charges, as means over directions and each element's atoms, are 4.27 for La, 3.86 for Fe, 2.52 for B and −2.16 for O. A line's dipole needn't follow from the mean Born charges, since their principal values run from 0.66 to 3.62 for B and from −3.27 to −1.08 for O.", "The polar mode at 23 cm⁻¹ is so soft that a small error in the forces would move it far.", "The lowest vibration at Γ, at 23 cm⁻¹, is too near zero to tell whether the crystal would distort."]}, "run_times": {"this_property": ["r²SCAN+U finite-difference Γ-point phonons with their ground state (40 atoms, 50 k-points, spin-polarised): 45 min on 16 vCPUs (AMD EPYC).", "r²SCAN+U single point with Berry-phase polarisation, 25 runs (40 atoms, 4×4×4 k-mesh, spin-polarised): 1.7 to 4.6 min each on 16 vCPUs (AMD EPYC), summing to 95 min.", "HSE06 single point (40 atoms, 3×3×3 k-mesh, spin-polarised): 92 s on 16 vCPUs (AMD EPYC).", "HSE06 DFPT permittivity and Born charges with their ground state (40 atoms, 3×3×3 k-mesh, spin-polarised): 33 min on 32 vCPUs (Intel Xeon).", "Together these used 56 vCPU-hours."]}}